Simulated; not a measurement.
{"formula": "Cs2PCl7", "space_group": "Fm-3m", "property": "effective masses", "method": {"name": "r²SCAN+rVV10 without spin–orbit coupling or phonons, as the bare bands' conductivity masses, averaged over each edge's carriers at 300 K", "program": "The DFT code and BoltzTraP2 26.3.1", "known_error": "In our tests against HSE06 with spin–orbit coupling, r²SCAN's mean masses were 8% off for the electrons of 12 semiconductors and 13% off for the holes of nine, which were mostly too light."}, "notes": ["The distance to the next band is the least at one k-point, among the states within 0.1 eV of the edge.", "Spin–orbit coupling splits a degenerate valence top, and in our tests on nine cubic crystals made the holes' density-of-states mass 1.8 times lighter.", "The remaining notes are on the crystal's structure and ground state.", "The gap of a halide in r²SCAN+rVV10 is typically 25 to 35% too narrow, by our tests."], "structure": {"cell": {"a": 10.418}, "sites": [["Cs", "8c", 0.25, 0.25, 0.25], ["P", "4a", 0, 0, 0], ["Cl", "4b", 0.5, 0.5, 0.5], ["Cl", "24e", 0.2105, 0, 0]], "relaxed_in": "r²SCAN+rVV10", "starting_structure": "a calculated one from the Alexandria database"}, "values": {"electron_mass_mₑ": 0.45, "electron_density_of_states_mass_mₑ": 0.44, "effective_density_of_conduction_states_at_300_K_per_cm3": 7.3e+18, "conduction_bottom_at": "Γ", "distance_to_the_next_conduction_band_eV": 3.93, "hole_mass_mₑ": 1.2, "hole_density_of_states_mass_mₑ": 9.7, "effective_density_of_valence_states_at_300_K_per_cm3": 7.5e+20, "valence_top_at": "L", "distance_to_the_next_valence_band_eV": 0.0}, "ground_state": {"method": "r²SCAN+rVV10", "program": "dft", "energy_above_hull_meV_per_atom": 31, "magnetic_order": "none"}, "notes_on_the_results": {"notes": ["Two bands meet at the valence top, to within 5 meV."]}, "run_times": {"this_property": ["r²SCAN+rVV10 single point with band energies, 2 runs (10 atoms, 3×3×3 k-mesh): 6 s (bands at 16 k-points) and 11 s (bands at 1 k-point) on 4 vCPUs (Intel Xeon).", "r²SCAN+rVV10 single point with band energies, 5 runs (10 atoms, 3×3×3 k-mesh): from 7 s (bands at 320 k-points) to 9 s (bands at 96 k-points) on 16 vCPUs (Intel Xeon), summing to 40 s.", "BoltzTraP2, band interpolation and Boltzmann transport (10 atoms, 4 bands, 403 irreducible k-points): 8 s on 4 vCPUs (AMD EPYC).", "Together these used 12 vCPU-minutes."]}}